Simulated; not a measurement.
{"formula": "K3FeO3", "space_group": "C2/m", "property": "electric field gradients and quadrupole couplings", "method": {"name": "r²SCAN+U (U = 2.5 eV on Fe)", "program": "dft", "known_error": "In our tests on 74 crystals, none a known magnet or with a U, 83 quadrupole couplings lay typically 10% from the measured ones, but small ones can be far off, and in four salts with nearly degenerate d orbitals Fe's Mössbauer splittings were mostly 1.6 to 3 times too large."}, "notes": ["The gradients are for atoms at rest. Vzz is the tensor's principal value of largest size. A coupling is the size of eQVzz/h, for the isotope's tabulated quadrupole moment Q (Stone, IAEA, INDC(NDS)-0833, 2021). A site's number counts its element's sites in the structure's order.", "The gradients are those of the magnetic state, whose order, uneven filling of the orbitals or slight distortion can give a site a gradient or an asymmetry that the structure's symmetry forbids. Where it makes a site's atoms differ, the largest is given. An NQR line leaves out the hyperfine field of that order, which would split it.", "The remaining notes are on the crystal's structure and ground state.", "A real form can lie above another if it is made at high pressure or temperature. DFT can also misrank two forms, as r²SCAN puts rutile above anatase, and hcp Co above bcc.", "In our tests on oxides, the gap in r²SCAN with a U missed measured ones by 0.5 eV on average, and was about as often too wide as too narrow.", "r²SCAN+U can choose the wrong magnetic order, or give one to a crystal that really has none."], "values": {"sites": {"K1": {"Vzz_1e21_V_per_m2": -0.47, "asymmetry": 0.79, "Vzz_axis": "along b", "isotope": "39K", "quadrupole_coupling_size_MHz": 0.686, "highest_NQR_line_MHz": 0.377}, "K2": {"Vzz_1e21_V_per_m2": -2.21, "asymmetry": 0.53, "Vzz_axis": "at 34° to its shortest bond (to O)", "isotope": "39K", "quadrupole_coupling_size_MHz": 3.23, "highest_NQR_line_MHz": 1.69}, "K3": {"Vzz_1e21_V_per_m2": -3.01, "asymmetry": 0.44, "Vzz_axis": "at 15° to its shortest bond (to O)", "isotope": "39K", "quadrupole_coupling_size_MHz": 4.38, "highest_NQR_line_MHz": 2.26}, "Fe": {"Vzz_1e21_V_per_m2": 8.4, "asymmetry": 0.28}, "O1": {"Vzz_1e21_V_per_m2": 2.85, "asymmetry": 0.76, "isotope": "17O", "quadrupole_coupling_size_MHz": 1.76, "highest_NQR_line_MHz": 0.485}, "O2": {"Vzz_1e21_V_per_m2": 2.23, "asymmetry": 0.72, "isotope": "17O", "quadrupole_coupling_size_MHz": 1.38, "highest_NQR_line_MHz": 0.382}}}, "structure": {"cell": {"a": 7.137, "b": 11.074, "c": 6.473, "beta": 102.05}, "sites": [["K", "4g", 0, 0.1885, 0], ["K", "4h", 0, 0.2606, 0.5], ["K", "4i", 0.3736, 0, 0.1457], ["Fe", "4i", 0.1702, 0, 0.6436], ["O", "4i", 0.0978, 0, 0.3353], ["O", "8j", 0.2057, 0.3624, 0.2344]], "relaxed_in": "r²SCAN+U (U = 2.5 eV on Fe)", "starting_structure": "a measured one from the Crystallography Open Database"}, "ground_state": {"method": "r²SCAN+U", "program": "dft", "energy_above_hull_meV_per_atom": 10, "magnetic_order": "antiferromagnetic"}, "notes_on_the_results": {"notes": ["The remaining notes are on the crystal's structure and ground state.", "The crystal lies 10 meV per atom above another structure of this formula, one built by analogy in space group Cmc2_1."]}, "run_times": {"this_property": ["r²SCAN+U single point with electric field gradients (14 atoms, 160 k-points, spin-polarised): 29 s on 16 vCPUs (AMD EPYC)."]}}